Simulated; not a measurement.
{"formula": "KBBr4", "space_group": "Pmn2_1", "property": "band gap", "method": {"name": "HSE06, without phonons or spin–orbit coupling, but for the values that name the coupling", "program": "dft"}, "notes": ["HSE06's band edges were sought on its k-mesh, at points where the ground state's bands lie at or near their edges, and where its own levels pointed to a narrower gap. So a place that symmetry doesn't fix is usually taken from those bands, and is only rough.", "Coordinates of k are in the reciprocal axes of the conventional cell."], "caution": "The crystal's structure or ground state is in some doubt; see the notes after the results.", "values": {"band_gap_eV": 5.93, "gap_type": "indirect", "valence_top_at": "near k = (0, 0.5, 0.3)", "conduction_bottom_at": "Γ", "least_direct_gap_eV": 5.99, "least_direct_gap_at": "zone-boundary point k = (0, 0.5, 0)", "band_gap_with_spin_orbit_eV": 5.88}, "structure": {"cell": {"a": 9.371, "b": 5.944, "c": 6.551}, "sites": [["K", "2a", 0, 0.2112, 0], ["B", "2a", 0, 0.8376, 0.5349], ["Br", "2a", 0, 0.1777, 0.5147], ["Br", "2a", 0, 0.7176, 0.2454], ["Br", "4b", 0.1736, 0.7346, 0.6939]], "relaxed_in": "r²SCAN+rVV10", "starting_structure": "a calculated one from the Open Quantum Materials Database"}, "ground_state": {"method": "r²SCAN+rVV10", "program": "dft", "energy_above_hull_meV_per_atom": 15, "band_gap_eV": 5.13, "magnetic_order": "none"}, "notes_on_the_results": {"notes": ["The gap with spin–orbit coupling is HSE06's, less the 0.05 eV that the coupling takes from the gap in r²SCAN on this structure.", "The remaining notes are on the crystal's structure and ground state.", "The crystal's relaxation moved far from the starting structure.", "The crystal lies 15 meV per atom above another structure of this formula, one built by analogy with a form of KGaBr₄, in space group R3c."], "on_the_method": {"known_error": "In our tests on ten ionic halides to which it gave 4 to 6 eV, HSE06 was 1.1 to 2.6 eV narrower than the measured band gap."}}, "run_times": {"this_property": ["HSE06 single point with band energies (12 atoms, 18 k-points, bands at 8 k-points): 9 s on 16 vCPUs (AMD EPYC).", "r²SCAN single point, 2 runs (12 atoms): 8 s (24 k-points) and 10 s (96 k-points) on 4 vCPUs (Intel Xeon).", "r²SCAN single point with band energies (12 atoms, 24 k-points, bands at 67 k-points): 33 s on 16 vCPUs (Intel Xeon).", "r²SCAN single point with band energies, 2 runs (12 atoms, 24 k-points): 10 s (bands at 10 k-points) and 22 s (bands at 22 k-points) on 4 vCPUs (Intel Xeon).", "r²SCAN+SOC single point with band energies (12 atoms, 24 k-points, with a search for the band edges over many further k-points): 72 s on 16 vCPUs (Intel Xeon).", "Together these used 34 vCPU-minutes.", "Of these, the runs added for a study of the band edges with spin–orbit coupling (methods run: r²SCAN, r²SCAN+SOC) used 31 vCPU-minutes.", "A calculation may also rest on runs that weren't added for it."]}}